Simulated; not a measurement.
{"material": "Pm-3m ScPt₃(100) on Pm-3m SrMg(100)", "family": "joints between two conductors", "design": {"substrate": "SrMg", "film": "ScPt3", "fit": 1}, "method": "One abrupt interface between two stoichiometric slabs in vacuum, at 0 K, with the film strained to the substrate. Indices are on the axes of each space group's standard setting. Each crystal was relaxed beforehand in r²SCAN+rVV10 in VASP. The learned potential PET-MAD ranked its faces and endings, and with D3 chose the arrangement, and but for magnetic metals and some other magnets set the film's thinning and inner displacements and each slab's far face, which DFT holds as they are. r²SCAN+rVV10 in our DFT code (PAW, 480 eV, dipole correction) relaxed up to 6 Å on each side of the interface, and the same atoms of each slab alone, for up to three pairs of endings. The values are those of the pair with the highest work of separation less the cost of its two cuts, which is the potential's less what the bare slabs gain in DFT.", "check_against_measurements": {"summary": "The works were compared with published values for 30 pairs. The 6 pairs of solid elements, whose values rest on estimated surface energies, were 0.27 J/m² off (root mean square), but the 24 of a metal on a carbide, nitride or boride, mostly measured as liquid drops and then raised by 28% (the median by which the solid metals' calculated surface energies exceed their liquids' measured surface tensions), were 1.3 J/m² too high on average, and their differences hardly beat predicting none (1.15 against 1.26 J/m²). The work functions of 41 faces, nearly all of elements, were 0.31 eV off, and 0.11 eV too low on average. Works between other compounds, and the distance, are unchecked. About a fifth of the library was added after this comparison: most of its magnets, ordered alloys and semimetals, every crystal of over 24 atoms, and those with Pr, Nd or a noble gas.", "properties": {"work of separation": {"bar": "missed, with an error in a change of 1.18 J/m², against a bar of 0.45 and 1.44 for predicting no change", "least_change_taken_as_resolved": "1.45 J/m²"}, "contact potential": {"bar": "missed, with an error in a change of 0.41 eV, against a bar of 0.30 and 0.82 for predicting no change", "least_change_taken_as_resolved": "0.45 eV"}}}, "warnings": ["Nothing tests how far the two crystals would react in time, or whether this interface could be grown. Other faces, endings or oxygen contents can give very different values."], "caution": "Some of these results are doubtful; see the notes after them.", "substrate": {"formula": "SrMg", "space_group": "Pm-3m", "lattice_lengths_A": [4.179, 4.179, 4.179], "face": "(100)", "cells_in_the_ending": 1, "outer_planes_before_relaxing": "Mg, Sr at 2.1 Å", "on_the_relaxed_bare_face": "each element's outermost atom lies at a depth of 0.0 Å for Mg and 1.7 Å for Sr", "bare_work_function_eV": 3.38}, "film": {"formula": "ScPt3", "space_group": "Pm-3m", "lattice_lengths_A": [3.973, 3.973, 3.973], "face": "(100)", "cells_in_the_ending": 1, "outer_planes_before_relaxing": "Pt₂, ScPt at 2.0 Å", "on_the_relaxed_bare_face": "each element's outermost atom lies at a depth of 0.0 Å for Pt and 1.9 Å for Sc", "note": "The lattice lengths are the unstrained crystal's, and the bare levels the strained film's.", "bare_work_function_eV": 5.24}, "fit": "9 cells of ScPt₃(100) on 8 of SrMg(100), with [001] along [011], in 139.7 Å² and 156 atoms; the film is strained by −0.8% and −0.8% in the plane and +1.0% along its normal", "values": {"work_of_separation_J_per_m2": 3.6, "shortest_distance_across_A": 2.54, "contact_potential_eV": 1.86}, "standard_errors": {}, "definitions": {"work_of_separation_J_per_m2": "The energy to part the interface into two relaxed slabs, with the film still strained.", "shortest_distance_across_A": "The shortest distance between an atom of the substrate and one of the film.", "contact_potential_eV": "The film's work function less the substrate's, on the bare faces that join."}, "search": ["the learned potential PET-MAD, with D3's dispersion, relaxed 32 placings of 4 pairs of endings, and has a work of separation of 3.83 J/m² for this one", "SrMg ends, before relaxing and in one cell of its face, in Mg, Sr at 2.1 Å", "ScPt₃ ends, before relaxing and in one cell of its face, in Pt₂, ScPt at 2.0 Å"], "other_endings": ["in the same DFT with ScPt₃ ending in ScPt, Pt₂ at 2.0 Å, which ranks 1.05 J/m² behind: contact potential +1.30 eV and work of separation 2.56 J/m², with a bare work function of 4.68 eV for ScPt₃ and Pt–Mg nearest across (its joined cell's furthest atom, of Sr, moved 0.99 Å; less sure, for a slab that may have changed form)", "in the same DFT with SrMg ending in Sr, Mg at 2.1 Å, which ranks 1.19 J/m² behind: contact potential +2.45 eV and work of separation 2.44 J/m², with a bare work function of 2.79 eV for SrMg and Pt–Sr nearest across (its joined cell's furthest atom, of Sr, moved 0.29 Å)"], "bonding": "shortest distance across 2.54 Å (Pt–Mg, the film's atom first); contacts within 1.17 times their covalent radii and 0.7 Å of both atoms' shortest: Pt–Mg 22.9 per nm² at 2.54–2.70 Å, Pt–Sr 11.5 per nm² at 3.08–3.24 Å", "structure": {"cell_A": [[8.358, 8.358, 0.0], [-8.358, 8.358, 0.0], [0.0, 0.0, 35.84]], "symbols": "Sr Mg Sr Mg Sr Mg Sr Mg Sr Mg Sr Mg Sr Mg Sr Mg Sr Mg Sr Mg Sr Mg Sr Mg Sr Mg Sr Mg Sr Mg Sr Mg Sr Mg Sr Mg Sr Mg Sr Mg Sr Mg Sr Mg Sr Mg Sr Mg Sc Pt Pt Pt Sc Pt Pt Pt Sc Pt Pt Pt Sc Pt Pt Pt Sc Pt Pt Pt Sc Pt Pt Pt Sc Pt Pt Pt Sc Pt Pt Pt Sc Pt Pt Pt Sc Pt Pt Pt Sc Pt Pt Pt Sc Pt Pt Pt Sc Pt Pt Pt Sc Pt Pt Pt Sc Pt Pt Pt Sc Pt Pt Pt Sc Pt Pt Pt Sc Pt Pt Pt Sc Pt Pt Pt Sc Pt Pt Pt Sc Pt Pt Pt Sc Pt Pt Pt Sc Pt Pt Pt Sc Pt Pt Pt Sc Pt Pt Pt Sc Pt Pt Pt Sc Pt Pt Pt", "substrate_atoms": 48, "positions_from_the_learned_potential_A": [[-4.18, 4.18, 7.08], [-2.09, 6.27, 9.14], [4.18, 12.54, 11.2], [-2.37, 6.53, 13.58], [4.17, 12.51, 15.76], [-1.56, 5.73, 17.02], [-4.18, 8.36, 7.08], [-2.09, 10.45, 9.14], [-4.18, 8.36, 11.2], [-2.37, 10.17, 13.58], [-4.18, 8.35, 16.33], [-1.56, 10.97, 17.02], [-0.0, 0.01, 7.08], [2.09, 2.09, 9.14], [8.36, 8.36, 11.2], [-6.0, 10.17, 13.58], [8.34, 8.36, 15.76], [1.56, 2.62, 17.02], [-0.0, 4.18, 7.08], [2.09, 6.27, 9.14], [-0.0, 4.18, 11.2], [2.36, 6.54, 13.57], [-0.0, 4.18, 14.56], [1.54, 5.72, 17.02], [-0.0, 8.36, 7.08], [2.09, 10.45, 9.14], [-0.0, 8.36, 11.2], [2.36, 10.17, 13.57], [0.03, 8.35, 15.75], [1.54, 10.99, 17.03], [-0.0, 12.54, 7.08], [-6.27, 6.27, 9.14], [-0.0, 12.54, 11.2], [-6.0, 6.54, 13.58], [-0.0, 12.53, 14.56], [1.55, 14.09, 17.02], [4.18, 4.18, 7.08], [6.27, 6.27, 9.14], [4.18, 4.18, 11.2], [5.99, 6.54, 13.57], [4.18, 4.2, 15.76], [-1.55, 14.08, 17.02], [4.18, 8.36, 7.08], [-2.09, 2.09, 9.14], [4.18, 8.36, 11.2], [5.99, 10.18, 13.57], [4.18, 8.36, 16.37], [-1.55, 2.63, 17.02], [1.39, 5.57, 28.76], [4.18, 5.57, 28.68], [2.78, 6.96, 26.71], [2.78, 4.17, 26.71], [1.39, 5.56, 24.7], [4.18, 5.57, 24.7], [2.77, 6.95, 22.73], [2.78, 4.17, 22.71], [1.39, 5.56, 20.66], [4.18, 5.56, 20.74], [2.82, 6.99, 18.78], [2.84, 4.18, 18.68], [4.18, 8.35, 28.76], [6.96, 8.35, 28.68], [5.57, 9.74, 26.71], [5.57, 6.96, 26.71], [4.18, 8.35, 24.7], [6.96, 8.35, 24.7], [5.57, 9.75, 22.73], [5.58, 6.95, 22.73], [4.18, 8.35, 20.8], [6.97, 8.35, 20.74], [5.54, 9.71, 18.78], [5.53, 6.99, 18.78], [-1.4, 2.78, 28.76], [1.39, 2.78, 28.68], [-0.0, 4.17, 26.71], [-0.0, 1.39, 26.71], [-1.4, 2.78, 24.7], [1.39, 2.78, 24.7], [-0.0, 4.17, 22.7], [-0.01, 1.39, 22.71], [-1.39, 2.78, 20.65], [1.36, 2.81, 20.69], [-0.0, 4.17, 18.54], [-0.01, 1.33, 18.68], [-4.18, 11.14, 28.76], [-1.4, 11.14, 28.68], [-2.79, 12.53, 26.71], [-2.79, 9.75, 26.71], [-4.18, 11.14, 24.7], [-1.4, 11.14, 24.7], [-2.78, 12.53, 22.71], [-2.78, 9.76, 22.73], [-4.18, 11.14, 20.73], [-1.37, 11.17, 20.69], [-2.84, 12.54, 18.68], [-2.83, 9.71, 18.8], [-1.4, 13.92, 28.76], [1.39, 13.93, 28.68], [-0.0, 15.32, 26.71], [-0.0, 12.53, 26.71], [-1.4, 13.92, 24.7], [1.39, 13.92, 24.7], [-0.01, 15.31, 22.71], [-0.0, 12.53, 22.7], [-1.39, 13.92, 20.66], [1.36, 13.9, 20.69], [-0.01, 15.37, 18.68], [-0.0, 12.53, 18.54], [-6.97, 8.35, 28.76], [-4.18, 8.35, 28.68], [-5.58, 9.74, 26.71], [-5.57, 6.96, 26.71], [-6.97, 8.35, 24.7], [-4.18, 8.35, 24.7], [-5.59, 9.75, 22.73], [-5.59, 6.95, 22.73], [-6.97, 8.35, 20.73], [-4.18, 8.35, 20.82], [-5.54, 9.71, 18.8], [-5.54, 7.0, 18.8], [-1.4, 8.35, 28.76], [1.39, 8.35, 28.68], [-0.0, 9.74, 26.71], [-0.0, 6.96, 26.71], [-1.4, 8.35, 24.7], [1.39, 8.35, 24.7], [-0.0, 9.75, 22.71], [-0.0, 6.95, 22.71], [-1.4, 8.35, 20.73], [1.37, 8.35, 20.73], [0.01, 9.69, 18.68], [0.01, 7.01, 18.68], [1.39, 11.14, 28.76], [4.18, 11.14, 28.68], [2.78, 12.53, 26.71], [2.78, 9.75, 26.71], [1.39, 11.14, 24.7], [4.18, 11.14, 24.7], [2.78, 12.53, 22.71], [2.78, 9.75, 22.73], [1.39, 11.14, 20.65], [4.17, 11.15, 20.73], [2.84, 12.52, 18.68], [2.82, 9.71, 18.78], [-4.18, 5.57, 28.76], [-1.4, 5.57, 28.68], [-2.79, 6.96, 26.71], [-2.79, 4.17, 26.71], [-4.18, 5.56, 24.7], [-1.4, 5.57, 24.7], [-2.78, 6.95, 22.73], [-2.78, 4.17, 22.71], [-4.18, 5.57, 20.73], [-1.37, 5.54, 20.69], [-2.83, 7.0, 18.8], [-2.84, 4.17, 18.68]], "relaxed_positions_A": [[-4.18, 4.18, 7.08], [-2.09, 6.27, 9.14], [4.18, 12.54, 11.2], [-2.37, 6.54, 13.59], [4.18, 12.57, 15.78], [-1.53, 5.7, 17.05], [-4.18, 8.36, 7.08], [-2.09, 10.45, 9.14], [-4.18, 8.36, 11.2], [-2.37, 10.17, 13.59], [-4.18, 8.36, 16.32], [-1.53, 11.01, 17.05], [-0.0, 0.01, 7.08], [2.09, 2.09, 9.14], [8.36, 8.36, 11.2], [-6.0, 10.17, 13.59], [8.38, 8.36, 15.78], [1.52, 2.65, 17.05], [-0.0, 4.18, 7.08], [2.09, 6.27, 9.14], [-0.0, 4.18, 11.2], [2.37, 6.55, 13.61], [-0.0, 4.18, 14.55], [1.54, 5.72, 17.06], [-0.0, 8.36, 7.08], [2.09, 10.45, 9.14], [-0.0, 8.36, 11.2], [2.37, 10.16, 13.61], [-0.03, 8.36, 15.78], [1.54, 10.99, 17.06], [-0.0, 12.54, 7.08], [-6.27, 6.27, 9.14], [-0.0, 12.54, 11.2], [-6.0, 6.54, 13.59], [-0.0, 12.53, 14.55], [1.52, 14.06, 17.05], [4.18, 4.18, 7.08], [6.27, 6.27, 9.14], [4.18, 4.18, 11.2], [5.98, 6.55, 13.61], [4.18, 4.15, 15.78], [-1.54, 14.07, 17.06], [4.18, 8.36, 7.08], [-2.09, 2.09, 9.14], [4.18, 8.36, 11.2], [5.98, 10.16, 13.61], [4.18, 8.36, 16.43], [-1.54, 2.64, 17.05], [1.39, 5.57, 28.83], [4.18, 5.57, 28.74], [2.78, 6.96, 26.77], [2.78, 4.18, 26.77], [1.39, 5.57, 24.76], [4.18, 5.57, 24.76], [2.77, 6.95, 22.78], [2.78, 4.17, 22.76], [1.38, 5.56, 20.72], [4.18, 5.56, 20.78], [2.81, 6.99, 18.84], [2.84, 4.19, 18.72], [4.18, 8.36, 28.83], [6.96, 8.36, 28.74], [5.57, 9.75, 26.77], [5.57, 6.96, 26.77], [4.17, 8.35, 24.76], [6.96, 8.36, 24.76], [5.58, 9.76, 22.78], [5.58, 6.95, 22.78], [4.18, 8.35, 20.86], [6.97, 8.35, 20.78], [5.54, 9.72, 18.84], [5.54, 6.99, 18.84], [-1.4, 2.78, 28.83], [1.39, 2.79, 28.74], [-0.0, 4.18, 26.77], [-0.0, 1.39, 26.77], [-1.4, 2.78, 24.76], [1.39, 2.78, 24.76], [-0.0, 4.18, 22.76], [-0.0, 1.4, 22.76], [-1.39, 2.79, 20.72], [1.37, 2.8, 20.72], [-0.0, 4.18, 18.65], [-0.02, 1.33, 18.72], [-4.18, 11.14, 28.83], [-1.4, 11.14, 28.74], [-2.79, 12.53, 26.77], [-2.79, 9.75, 26.77], [-4.18, 11.14, 24.76], [-1.4, 11.14, 24.76], [-2.78, 12.53, 22.76], [-2.78, 9.75, 22.77], [-4.18, 11.14, 20.77], [-1.38, 11.16, 20.72], [-2.85, 12.55, 18.72], [-2.83, 9.71, 18.8], [-1.4, 13.93, 28.83], [1.39, 13.93, 28.74], [-0.0, 15.32, 26.77], [-0.0, 12.54, 26.77], [-1.4, 13.93, 24.76], [1.39, 13.93, 24.76], [-0.0, 15.31, 22.76], [-0.0, 12.53, 22.76], [-1.39, 13.92, 20.72], [1.37, 13.91, 20.72], [-0.02, 15.38, 18.72], [-0.0, 12.53, 18.65], [-6.97, 8.36, 28.83], [-4.18, 8.36, 28.74], [-5.58, 9.75, 26.77], [-5.57, 6.96, 26.77], [-6.97, 8.35, 24.76], [-4.18, 8.36, 24.76], [-5.58, 9.75, 22.77], [-5.58, 6.96, 22.77], [-6.97, 8.35, 20.77], [-4.18, 8.35, 20.83], [-5.54, 9.71, 18.8], [-5.54, 7.0, 18.8], [-1.4, 8.36, 28.83], [1.39, 8.36, 28.74], [-0.0, 9.75, 26.77], [-0.0, 6.96, 26.77], [-1.4, 8.35, 24.76], [1.39, 8.36, 24.76], [-0.01, 9.76, 22.76], [-0.01, 6.95, 22.76], [-1.4, 8.35, 20.77], [1.38, 8.35, 20.78], [0.01, 9.69, 18.72], [0.01, 7.02, 18.72], [1.39, 11.14, 28.83], [4.18, 11.14, 28.74], [2.78, 12.53, 26.77], [2.78, 9.75, 26.77], [1.39, 11.14, 24.76], [4.18, 11.14, 24.76], [2.77, 12.54, 22.76], [2.77, 9.76, 22.78], [1.38, 11.15, 20.72], [4.18, 11.15, 20.78], [2.84, 12.52, 18.72], [2.81, 9.72, 18.84], [-4.18, 5.57, 28.83], [-1.4, 5.57, 28.74], [-2.79, 6.96, 26.77], [-2.79, 4.18, 26.77], [-4.18, 5.57, 24.76], [-1.4, 5.57, 24.76], [-2.78, 6.95, 22.77], [-2.78, 4.18, 22.76], [-4.18, 5.57, 20.77], [-1.38, 5.55, 20.72], [-2.83, 7.0, 18.8], [-2.85, 4.16, 18.72]], "largest_force_eV_per_A": 0.014}, "notes_on_the_results": {"warnings": ["In the joined cell, through much of the slab of SrMg, some distances between neighbours have changed by about 0.6 Å beyond any strain, so it may no longer have the structure that is named."]}, "run_times": ["structure search with the learned potential PET-MAD and D3 (156 atoms): 311 s on 16 vCPUs (AMD EPYC).", "r²SCAN+rVV10 relaxation of a slab in our DFT code, 5 runs (108 to 156 atoms): 76 to 497 s each on 16 vCPUs (AMD EPYC, Intel Xeon).", "r²SCAN+rVV10 single point of a slab in our DFT code, 3 runs (156 atoms): 421 to 507 s each on 60 vCPUs (AMD EPYC, Intel Xeon).", "r²SCAN+rVV10 relaxation of a slab in our DFT code, 2 runs (48 atoms): 67 to 249 s each on 16 vCPUs (AMD EPYC).", "r²SCAN+rVV10 single point of a slab in our DFT code, 2 runs (48 atoms): 173 to 294 s each on 16 vCPUs (AMD EPYC).", "r²SCAN+rVV10 single point of a slab in our DFT code, 2 runs (108 atoms): 228 to 345 s each on 16 vCPUs (AMD EPYC)."]}